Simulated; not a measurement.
{"material": "Fm-3m Rh(100) on I4/mmm TiAl₃(001)", "family": "joints between two conductors", "design": {"substrate": "TiAl3", "film": "Rh", "fit": 1}, "method": "One abrupt interface between two stoichiometric slabs in vacuum, at 0 K, with the film strained to the substrate. Indices are on the axes of each space group's standard setting. Each crystal was relaxed beforehand in r²SCAN+rVV10 in VASP. The learned potential PET-MAD ranked its faces and endings, and with D3 chose the arrangement, and but for magnetic metals and some other magnets set the film's thinning and inner displacements and each slab's far face, which DFT holds as they are. r²SCAN+rVV10 in our DFT code (PAW, 480 eV, dipole correction) relaxed up to 6 Å on each side of the interface, and the same atoms of each slab alone, for up to three pairs of endings. The values are those of the pair with the highest work of separation less the cost of its two cuts, which is the potential's less what the bare slabs gain in DFT.", "check_against_measurements": {"summary": "The works were compared with published values for 30 pairs. The 6 pairs of solid elements, whose values rest on estimated surface energies, were 0.27 J/m² off (root mean square), but the 24 of a metal on a carbide, nitride or boride, mostly measured as liquid drops and then raised by 28% (the median by which the solid metals' calculated surface energies exceed their liquids' measured surface tensions), were 1.3 J/m² too high on average, and their differences hardly beat predicting none (1.15 against 1.26 J/m²). The work functions of 41 faces, nearly all of elements, were 0.31 eV off, and 0.11 eV too low on average. Works between other compounds, and the distance, are unchecked. About a fifth of the library was added after this comparison: most of its magnets, ordered alloys and semimetals, every crystal of over 24 atoms, and those with Pr, Nd or a noble gas.", "properties": {"work of separation": {"bar": "missed, with an error in a change of 1.18 J/m², against a bar of 0.45 and 1.44 for predicting no change", "least_change_taken_as_resolved": "1.45 J/m²"}, "contact potential": {"bar": "missed, with an error in a change of 0.41 eV, against a bar of 0.30 and 0.82 for predicting no change", "least_change_taken_as_resolved": "0.45 eV"}}}, "warnings": ["Nothing tests how far the two crystals would react in time, or whether this interface could be grown. Other faces, endings or oxygen contents can give very different values."], "substrate": {"formula": "TiAl3", "space_group": "I4/mmm", "lattice_lengths_A": [3.816, 3.816, 8.548], "face": "(001)", "cells_in_the_ending": 1, "outer_planes_before_relaxing": "Al₂, TiAl at 2.1 Å", "on_the_relaxed_bare_face": "each element's outermost atom lies at a depth of 0.0 Å for Al and 2.0 Å for Ti", "bare_work_function_eV": 4.24}, "film": {"formula": "Rh", "space_group": "Fm-3m", "lattice_lengths_A": [3.795, 3.795, 3.795], "face": "(100)", "cells_in_the_ending": 1, "outer_planes_before_relaxing": "Rh, Rh at 1.9 Å", "note": "The lattice lengths are the unstrained crystal's, and the bare levels the strained film's.", "bare_work_function_eV": 5.18}, "fit": "2 cells of Rh(100) on 1 of TiAl₃(001), with [010] along [100], in 14.6 Å² and 26 atoms; the film is strained by +0.6% and +0.6% in the plane and −0.4% along its normal", "values": {"work_of_separation_J_per_m2": 6.48, "shortest_distance_across_A": 2.45, "contact_potential_eV": 0.94}, "standard_errors": {"work_of_separation_J_per_m2": 0.04, "contact_potential_eV": 0.06, "shortest_distance_across_A": 0.06}, "definitions": {"work_of_separation_J_per_m2": "The energy to part the interface into two relaxed slabs, with the film still strained.", "shortest_distance_across_A": "The shortest distance between an atom of the substrate and one of the film.", "contact_potential_eV": "The film's work function less the substrate's, on the bare faces that join.", "standard_errors": "Rough allowances for tied endings, a field in a slab, charge in r²SCAN's bands or a semimetal's gap on the k-mesh. They aren't statistical, and leave out the method's own error."}, "search": ["the learned potential PET-MAD, with D3's dispersion, relaxed 32 placings of 2 pairs of endings, and has a work of separation of 6.74 J/m² for this one", "TiAl₃ ends, before relaxing and in one cell of its face, in Al₂, TiAl at 2.1 Å"], "other_endings": ["in the same DFT with TiAl₃ ending in TiAl, Al₂ at 2.1 Å, which ranks 0.11 J/m² behind: contact potential +0.83 eV and work of separation 6.40 J/m², with a bare work function of 4.35 eV for TiAl₃ and Rh–Al nearest across (its joined cell's furthest atom, of Al, moved 0.13 Å)", "another pair of endings ties with the first, in this ranking or in the potential's alone, so its values could have come first"], "bonding": "shortest distance across 2.45 Å (Rh–Al, the film's atom first); contacts within 1.17 times their covalent radii and 0.7 Å of both atoms' shortest: Rh–Al 54.9 per nm² at 2.45–2.57 Å", "structure": {"cell_A": [[3.816, 0.0, 0.0], [0.0, 3.816, 0.0], [0.0, 0.0, 38.4]], "symbols": "Ti Al Al Al Ti Al Al Al Ti Al Al Al Rh Rh Rh Rh Rh Rh Rh Rh Rh Rh Rh Rh Rh Rh", "substrate_atoms": 12, "positions_from_the_learned_potential_A": [[1.91, 1.9, 7.53], [3.81, 3.81, 7.42], [1.9, 3.81, 9.57], [3.81, 1.91, 9.57], [3.82, 3.82, 11.78], [1.91, 1.91, 11.71], [3.81, 1.91, 13.87], [1.91, 0.0, 13.87], [1.91, 1.91, 16.01], [0.0, 0.0, 15.96], [1.91, 0.0, 18.09], [0.0, 1.91, 18.09], [0.0, 0.0, 30.98], [0.0, 1.91, 29.18], [0.0, 0.0, 27.3], [0.0, 1.91, 25.41], [0.0, 0.0, 23.54], [0.0, 1.91, 21.67], [0.0, 0.0, 19.79], [1.91, 1.91, 30.98], [1.91, 0.0, 29.18], [1.91, 1.91, 27.3], [1.91, 0.0, 25.41], [1.91, 1.91, 23.53], [1.91, 0.0, 21.67], [1.91, 1.91, 19.68]], "relaxed_positions_A": [[1.91, 1.9, 7.53], [3.81, 3.81, 7.42], [1.9, 3.81, 9.57], [3.81, 1.91, 9.57], [3.82, 3.82, 11.78], [1.91, 1.91, 11.71], [3.82, 1.91, 13.9], [1.91, 0.0, 13.9], [1.91, 1.91, 16.06], [-0.0, 0.0, 15.99], [1.91, 0.0, 18.12], [-0.0, 1.91, 18.12], [0.0, 0.0, 31.01], [-0.0, 1.91, 29.21], [-0.0, 0.0, 27.33], [-0.0, 1.91, 25.44], [-0.0, 0.0, 23.55], [-0.0, 1.91, 21.71], [-0.0, 0.0, 19.84], [1.91, 1.91, 31.01], [1.91, 0.0, 29.21], [1.91, 1.91, 27.33], [1.91, 0.0, 25.44], [1.91, 1.91, 23.56], [1.91, 0.0, 21.71], [1.91, 1.91, 19.66]], "largest_force_eV_per_A": 0.025}, "run_times": ["structure search with the learned potential PET-MAD and D3 (26 atoms): 98 s on 16 vCPUs (AMD EPYC).", "r²SCAN+rVV10 relaxation of a slab in our DFT code, 5 runs (12 to 26 atoms): 15 to 56 s each on 16 vCPUs (AMD EPYC, Intel Xeon).", "r²SCAN+rVV10 single point of a slab in our DFT code, 5 runs (12 to 26 atoms): 4 to 90 s each on 16 vCPUs (AMD EPYC, Intel Xeon)."]}